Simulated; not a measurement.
{"formula": "Sr2Pd2Sn", "space_group": "C2/c", "property": "band gap", "method": {"name": "HSE06, without phonons or spin–orbit coupling", "program": "dft", "known_error": "In our tests HSE06 closed several narrow gaps, of up to 0.3 eV, and an optical one of 0.75 eV. A zero can also be false where the real crystal has a lower symmetry."}, "values": {"band_gap_eV": 0.0, "band_gap_with_spin_orbit_eV": null}, "structure": {"cell": {"a": 10.329, "b": 5.981, "c": 8.492, "beta": 103.04}, "sites": [["Sr", "8f", 0.1492, 0.141, 0.1481], ["Pd", "8f", 0.131, 0.367, 0.4983], ["Sn", "4e", 0, 0.6332, 0.25]], "relaxed_in": "r²SCAN", "starting_structure": "a calculated one from the Open Quantum Materials Database"}, "ground_state": {"method": "r²SCAN", "program": "dft", "energy_above_hull_meV_per_atom": 26, "band_gap_eV": 0.0, "band_gap_with_spin_orbit_eV": 0.0, "magnetic_order": "none"}, "notes_on_the_results": {"notes": ["HSE06 with spin–orbit coupling wasn't run, since so plain a metal would have no gap with it either.", "The remaining notes are on the crystal's structure and ground state.", "The crystal lies 26 meV per atom above another structure of this formula, one from our own calculations in space group Fdd2."]}, "run_times": {"this_property": ["HSE06 single point with band energies (10 atoms, 75 k-points, bands at 15 k-points): 26 s on 16 vCPUs (AMD EPYC)."]}}